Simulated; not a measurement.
{"formula": "CaCu2In", "space_group": "Pmma", "property": "Bader charges", "method": {"name": "r²SCAN, with Bader's analysis of the density", "program": "our DFT code", "known_error": "In our tests on over 100 crystals, our DFT code's and VASP's mean charges of an element differed by 0.01 e in the median, and by about 0.3 e at most, in perchlorates, where our DFT code's match a calculation with all the electrons."}, "notes": ["Sites are numbered by element in the order of the structure's list, and are given only where an element's atoms differ by 0.05 e or more.", "A Bader charge is not an oxidation state: in a salt it's usually smaller, and in an alloy it also counts how the atoms share the space.", "Our own script averages the atoms' charges, and gives any maximum of the density on a bond between two like atoms of a non-metal or metalloid to those atoms.", "Electrons between the atoms, as in an electride, count as an atom's unless the density has a maximum there."], "structure": {"cell": {"a": 5.183, "b": 4.058, "c": 7.27}, "sites": [["Ca", "2e", 0.25, 0, 0.2975], ["Cu", "2b", 0, 0.5, 0], ["Cu", "2e", 0.25, 0, 0.903], ["In", "2f", 0.25, 0.5, 0.6543]], "relaxed_in": "r²SCAN", "starting_structure": "a calculated one from the Alexandria database"}, "values": {"mean_charges_e": {"Ca": 1.35, "Cu": -0.38, "In": -0.58}, "charges_of_unlike_sites_e": {"Cu1": -0.32, "Cu2": -0.44}, "mean_basin_volumes_Å3": {"Ca": 14.1, "Cu": 16.1, "In": 30.2}}, "ground_state": {"method": "r²SCAN", "program": "our DFT code", "energy_above_hull_meV_per_atom": 28, "magnetic_order": "none"}, "run_times": {"this_property": ["Our DFT code, r²SCAN single point with Bader charges (8 atoms, 560 k-points): 33 s on 4 vCPUs (AMD EPYC)."]}}